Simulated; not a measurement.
{"formula": "Zr6CuAl", "space_group": "I4/mmm", "property": "relaxed structure and formation energy", "method": {"name": "r²SCAN", "program": "dft", "known_error": "On alloys and other crystals with few anions or none in our tests, it missed measured formation enthalpies by 0.05 eV per atom and volumes by 1.5% on average. Its competing phases and elements may have used any of our builds. Put on one zero, their energies agreed within 0.13 meV per atom in nine of ten, but about one magnetic run in fifty ended in another state."}, "notes": ["A learned potential took the relaxation's first steps, and DFT finished it. No distortion of lower symmetry was looked for, except any that an order of spins or orbitals brings, so the crystal may be unstable against one.", "The hull is built from a list of measured and predicted phases of these elements, in the same method. Most of those were relaxed by a learned potential and then loosely by DFT, which in a few left the potential's cell as it was.", "In our tests the cohesive energies of 22 transition metals missed by 0.4 eV per atom on average, and a compound carries its elements' errors in proportion.", "The states at the Fermi level are averaged over about 0.1 eV.", "A label such as Zr1 counts that element's sites, in the structure's order.", "The formation energy is relative to ω-Zr (lower in r²SCAN than its usual form), fcc Cu and fcc Al.", "Our list of phases has no other structure of this formula, so none was compared."], "structure": {"cell": {"a": 4.561, "c": 16.176}, "sites": [["Zr", "4e", 0, 0, 0.2496], ["Zr", "8g", 0, 0.5, 0.1123], ["Cu", "2a", 0, 0, 0], ["Al", "2b", 0, 0, 0.5]], "relaxed_in": "r²SCAN", "before_relaxation": {"source": "a calculated one from the Alexandria database", "space_group": "I4/mmm", "cell": {"a": 4.578, "c": 16.146}, "sites": [["Zr", "4e", 0, 0, 0.2497], ["Zr", "8g", 0, 0.5, 0.1128], ["Cu", "2a", 0, 0, 0], ["Al", "2b", 0, 0, 0.5]]}}, "values": {"formation_energy_eV_per_atom": -0.111, "energy_above_hull_meV_per_atom": 91, "cohesive_energy_eV_per_atom": 5.31, "band_gap_eV": 0.0, "states_at_fermi_level_per_eV_per_atom": 0.99, "unenhanced_sommerfeld_coefficient_mJ_per_K2_per_mol_of_atoms": 2.33, "density_g_per_cm3": 6.29, "volume_Å3_per_atom": 21.03, "magnetic_order": "none", "dimensions_of_bonding": 3, "is_polar": false, "nearest_neighbours_Å": {"Zr–Al": 2.92, "Zr–Cu": 2.92, "Zr–Zr": 3.18}, "neighbours": {"Zr1": "12 Zr (4 at 3.18, 4 at 3.19 and 4 at 3.23 Å) [cuboctahedron]", "Zr2": "2 Cu at 2.92 Å, 2 Al at 2.92 Å and 9 Zr (8 at 3.18 to 3.23 and 1 at 3.63 Å)", "Cu": "8 Zr at 2.92 Å and 4 Al at 3.23 Å [distorted cuboctahedron]", "Al": "8 Zr at 2.92 Å and 4 Cu at 3.23 Å [distorted cuboctahedron]"}, "lowest_mixture_of_other_formulas": [{"formula": "Zr3Al", "space_group": "Pm-3m", "share_of_atoms": 0.5, "formation_energy_eV_per_atom": -0.309, "structure_is_from": "the Materials Project"}, {"formula": "Zr2Cu", "space_group": "I4/mmm", "share_of_atoms": 0.375, "formation_energy_eV_per_atom": -0.128, "structure_is_from": "the Materials Project"}, {"formula": "Zr", "share_of_atoms": 0.125}], "energy_above_that_mixture_meV_per_atom": 91}, "notes_on_the_results": {"notes": ["No lower state came from starting with parallel or opposed spins."]}, "run_times": {"relaxation_and_ground_state": ["The learned potential PET-MAD, first guess at the structure, which DFT may not use (8 atoms): 17 s on 4 vCPUs (AMD EPYC).", "r²SCAN single point, 18 runs (8 atoms): from 8 s (243 k-points, light settings) to 27 s (243 k-points, spin-polarised, light settings) on 4 vCPUs, summing to 4.6 min.", "r²SCAN relaxation (8 atoms, 243 k-points, 6 steps): 18 s on 4 vCPUs (AMD EPYC).", "r²SCAN single point with band energies (8 atoms, 288 k-points, bands at 128 k-points): 13 s on 4 vCPUs (AMD EPYC).", "Together these used 22 vCPU-minutes."]}}